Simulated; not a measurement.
{"formula": "Rh3Pt8Cu2", "space_group": "P-1", "property": "Bader charges", "method": {"name": "r²SCAN, with Bader's analysis of the density", "program": "our DFT code", "known_error": "In our tests on over 100 crystals, our DFT code's and VASP's mean charges of an element differed by 0.01 e in the median, and by about 0.3 e at most, in perchlorates, where our DFT code's match a calculation with all the electrons."}, "notes": ["Sites are numbered by element in the order of the structure's list, and are given only where an element's atoms differ by 0.05 e or more.", "A Bader charge is not an oxidation state: in a salt it's usually smaller, and in an alloy it also counts how the atoms share the space.", "Our own script averages the atoms' charges, and gives any maximum of the density on a bond between two like atoms of a non-metal or metalloid to those atoms.", "Electrons between the atoms, as in an electride, count as an atom's unless the density has a maximum there.", "The values leave out spin–orbit coupling."], "values": {"mean_charges_e": {"Rh": 0.17, "Pt": -0.17, "Cu": 0.41}, "charges_of_unlike_sites_e": {"Rh1": 0.13, "Rh2": 0.19}, "mean_basin_volumes_Å3": {"Rh": 13.7, "Pt": 15.7, "Cu": 10.2}}, "structure": {"cell": {"a": 4.728, "b": 6.126, "c": 7.224, "alpha": 94.92, "beta": 109.08, "gamma": 105.08}, "sites": [["Rh", "1a", 0, 0, 0], ["Rh", "2i", 0.309, 0.6113, 0.541], ["Pt", "2i", 0.0722, 0.1578, 0.3827], ["Pt", "2i", 0.1579, 0.308, 0.7734], ["Pt", "2i", 0.2303, 0.4576, 0.1532], ["Pt", "2i", 0.4556, 0.9278, 0.2988], ["Cu", "2i", 0.3852, 0.7708, 0.9247]], "relaxed_in": "r²SCAN", "starting_structure": "a calculated one from the Alexandria database"}, "ground_state": {"method": "r²SCAN", "program": "our DFT code", "energy_above_hull_meV_per_atom": 49, "magnetic_order": "none"}, "run_times": {"this_property": ["Our DFT code, r²SCAN single point with Bader charges (13 atoms, 528 k-points): 48 s on 16 vCPUs (Intel Xeon)."]}}